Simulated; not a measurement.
{"material": "TaSi₂ on diamond(111)", "family": "contacts to diamond", "design": {"semiconductor": "diamond", "face": "(111)", "contact": "TaSi2", "termination": null}, "name": "TaSi₂ on diamond(111)", "semiconductor": "diamond", "semiconductor_face": "(111)", "contact": "TaSi2", "contact_structure": "CrSi₂ type", "contact_space_group": "P6_222", "spin": "none, so any magnetic order is left out", "terminating_element": null, "segregated_element": null, "method": "Periodic cells of alternating semiconductor and contact, each with two interfaces and its own orientation of the contact, which takes the strain. The learned potential PET-MAD chose each cell's endings and arrangement. Our DFT code then relaxed all but the semiconductor's middle in r²SCAN (PAW, 480 eV). A barrier joins r²SCAN's Fermi level to the bulk's HSE06 band edges through the electrostatic potential in that middle, with spin–orbit coupling in the valence edge. It and the interface energy are means of the cell's two interfaces. The interface energy is against the bulk semiconductor and the strained contact, whose strain energy is the learned potential's, at the chemical potentials given, and against the pure element for any added atoms. A relaxation has settled once its forces are under 0.12 eV/Å and the next step promises under 0.03 eV, or once they are under 0.35 eV/Å and two steps have gained under 0.03 eV.", "check_against_measurements": {"summary": "This method failed its comparison with measurements on such contacts. Against published hole barriers of 38 contacts on bare or terminated diamond, it was 0.62 eV off (root mean square), and 0.31 eV too high on average. The difference between two contacts or terminations was 0.66 eV off, which ties with the 0.67 eV of predicting none. Compounds and interface energies are unchecked. That comparison came before terminated faces were made to keep their order, and a rerun of most of those cases was no better. The calculated gap is 5.30 eV, against a measured 5.47 (as quoted by Baumann and Nemanich, Journal of Applied Physics 83, 2072, 1998). So these values are this method's, and aren't known to be a real contact's.", "properties": {}}, "notes": ["with one cell, the barrier is that of the arrangement found, and another search could give a different one", "every interface is clean and at 0 K; the search lets the outer 3 to 4 Å of each crystal mix, which for a reactive metal can take up most or all of the contact, as that may be only 11 Å thick", "the search is short and can miss the lowest arrangement, and the barriers have no image lowering or band bending", "the k-mesh is shifted to leave out the zone's centre, so states at a band's very edge aren't sampled; a negative barrier means that the Fermi level lies in the band, and its size is rough", "VASP supplied the band edges' small steps from the k-mesh to the true extrema, and the spin–orbit shift"], "electron_barrier_eV": 4.07, "hole_barrier_eV": 1.23, "hse06_band_gap_eV": 5.3, "interface_energy_J_per_m2": 3.02, "values_are": "means over the cells", "cells_without_a_result": 0, "barrier_standard_error_eV": 0.14, "barrier_standard_error_is": "from the 0.14 eV by which such a contact's cells usually scatter", "chemical_potentials_against_the_elements_eV": {"C": 0.0, "Ta": -0.69, "Si": -0.35}, "cells": [{"contact_face": "(0001)", "contact_strains_percent": [5.4, 5.4], "area_angstrom2": 22.0, "formula": "C72Si16Ta8", "electron_barrier_eV": 4.07, "hole_barrier_eV": 1.23, "interface_energy_J_per_m2": 3.02, "k_mesh": [6, 6, 1], "largest_force_eV_per_angstrom": 0.204, "relaxation_settled": true, "thickest_mixed_layer_angstrom": 0.0, "contact_atoms": 24, "contact_atoms_over_3.6_angstrom_from_the_semiconductors": 18, "structure_from_the_learned_potential": {"lattice_angstrom": [[5.035, 0.0, 0.0], [-2.518, 4.361, 0.0], [-1.013, 0.629, 35.781]], "species": ["Si", "Si", "Ta", "Si", "Si", "Ta", "C", "C", "C", "C", "C", "C", "C", "C", "C", "C", "C", "C", "C", "C", "C", "C", "C", "C", "C", "C", "C", "C", "C", "C", "C", "C", "C", "C", "C", "C", "C", "C", "C", "C", "C", "C", "C", "C", "C", "C", "C", "C", "C", "C", "C", "C", "C", "C", "C", "C", "C", "C", "C", "C", "C", "C", "C", "C", "C", "C", "C", "C", "C", "C", "C", "C", "C", "C", "C", "C", "C", "C", "Ta", "Si", "Si", "Ta", "Si", "Si", "Si", "Ta", "Si", "Ta", "Si", "Si", "Ta", "Si", "Si", "Si", "Ta", "Si"], "cartesian_positions_angstrom": [[1.219, 0.745, -12.595], [3.61, 2.071, -12.58], [1.129, 3.615, -12.514], [2.196, -0.114, -10.453], [2.548, 2.863, -10.431], [-0.04, 1.407, -10.399], [2.516, 2.903, -8.476], [0.001, 2.933, -8.482], [3.786, 0.741, -8.479], [1.265, 0.717, -8.459], [1.267, 3.647, -8.003], [0.007, 1.465, -7.994], [2.52, 1.452, -7.984], [-1.259, 3.631, -7.972], [1.267, 3.642, -6.43], [-1.252, 3.636, -6.416], [2.522, 1.458, -6.418], [0.01, 1.466, -6.404], [2.526, 0.002, -5.905], [-1.253, 2.186, -5.909], [1.264, 2.192, -5.91], [2.527, 4.367, -5.914], [2.526, 0.001, -4.366], [3.78, 2.182, -4.363], [1.265, 2.185, -4.364], [2.527, 4.365, -4.365], [1.269, 0.73, -3.85], [0.002, 2.91, -3.853], [3.785, 0.729, -3.85], [2.525, 2.912, -3.853], [1.259, 0.727, -2.313], [0.0, 2.907, -2.313], [3.777, 0.727, -2.313], [2.518, 2.907, -2.313], [2.518, 1.454, -1.799], [1.259, 3.634, -1.799], [0.0, 1.454, -1.799], [-1.259, 3.634, -1.799], [2.518, 1.454, -0.257], [1.259, 3.634, -0.257], [0.0, 1.454, -0.257], [-1.259, 3.634, -0.257], [-1.259, 2.18, 0.257], [-2.518, 4.361, 0.257], [1.259, 2.18, 0.257], [0.0, 4.361, 0.257], [-1.259, 2.18, 1.799], [-2.518, 4.361, 1.799], [1.259, 2.18, 1.799], [0.0, 4.361, 1.799], [0.0, 2.907, 2.313], [1.259, 0.727, 2.313], [2.518, 2.907, 2.313], [3.777, 0.727, 2.313], [-0.006, 2.903, 3.848], [1.26, 0.727, 3.854], [2.515, 2.907, 3.851], [3.773, 0.727, 3.851], [2.516, 1.458, 4.367], [1.253, 3.631, 4.365], [-0.002, 1.452, 4.367], [-1.262, 3.631, 4.363], [1.251, 3.631, 5.909], [2.516, 1.454, 5.913], [-0.0, 1.452, 5.908], [-1.266, 3.632, 5.91], [2.512, 0.001, 6.401], [1.259, 2.181, 6.427], [5.03, -0.006, 6.418], [-1.258, 2.178, 6.418], [1.256, 2.183, 7.993], [5.024, -0.009, 7.974], [2.511, -0.006, 7.994], [-1.251, 2.175, 7.997], [1.236, 0.724, 8.467], [3.776, 0.716, 8.472], [2.526, 2.898, 8.478], [-0.001, 2.908, 8.478], [0.078, 4.282, 10.403], [2.531, 2.892, 10.431], [0.26, 1.16, 10.467], [-1.117, 2.042, 12.502], [1.351, 3.426, 12.584], [1.407, 0.679, 12.605], [2.622, 1.374, 14.686], [-2.397, 4.224, 14.684], [0.162, 2.736, 14.687], [0.127, 4.231, 16.814], [2.59, 2.746, 16.828], [0.192, 1.354, 16.823], [-1.13, 2.047, 18.962], [1.386, 3.437, 18.956], [1.389, 0.66, 18.961], [2.595, 1.338, 21.088], [-2.392, 4.218, 21.096], [0.181, 2.769, 21.094]]}, "structure_relaxed_in_r2scan": {"lattice_angstrom": [[5.035, 0.0, 0.0], [-2.518, 4.361, 0.0], [-1.083, 0.614, 35.791]], "species": ["Si", "Si", "Ta", "Si", "Si", "Ta", "C", "C", "C", "C", "C", "C", "C", "C", "C", "C", "C", "C", "C", "C", "C", "C", "C", "C", "C", "C", "C", "C", "C", "C", "C", "C", "C", "C", "C", "C", "C", "C", "C", "C", "C", "C", "C", "C", "C", "C", "C", "C", "C", "C", "C", "C", "C", "C", "C", "C", "C", "C", "C", "C", "C", "C", "C", "C", "C", "C", "C", "C", "C", "C", "C", "C", "C", "C", "C", "C", "C", "C", "Ta", "Si", "Si", "Ta", "Si", "Si", "Si", "Ta", "Si", "Ta", "Si", "Si", "Ta", "Si", "Si", "Si", "Ta", "Si"], "cartesian_positions_angstrom": [[1.291, 0.857, -12.55], [3.606, 2.113, -12.557], [1.145, 3.679, -12.521], [2.267, 0.049, -10.404], [2.544, 2.913, -10.433], [-0.05, 1.492, -10.413], [2.519, 2.91, -8.477], [0.005, 2.919, -8.477], [3.784, 0.733, -8.482], [1.286, 0.716, -8.471], [1.266, 3.642, -7.995], [0.009, 1.455, -7.98], [2.532, 1.459, -7.989], [-1.256, 3.63, -7.98], [1.264, 3.638, -6.429], [-1.252, 3.636, -6.423], [2.524, 1.458, -6.426], [0.01, 1.458, -6.413], [2.525, 0.004, -5.917], [-1.252, 2.183, -5.912], [1.267, 2.186, -5.911], [2.524, 4.363, -5.915], [2.524, 0.003, -4.37], [3.781, 2.182, -4.367], [1.265, 2.184, -4.366], [2.522, 4.363, -4.37], [1.265, 0.728, -3.856], [0.004, 2.911, -3.856], [3.782, 0.728, -3.855], [2.523, 2.91, -3.854], [1.259, 0.727, -2.313], [0.0, 2.907, -2.313], [3.777, 0.727, -2.313], [2.518, 2.907, -2.313], [2.518, 1.454, -1.799], [1.259, 3.634, -1.799], [0.0, 1.454, -1.799], [-1.259, 3.634, -1.799], [2.518, 1.454, -0.257], [1.259, 3.634, -0.257], [0.0, 1.454, -0.257], [-1.259, 3.634, -0.257], [-1.259, 2.18, 0.257], [-2.518, 4.361, 0.257], [1.259, 2.18, 0.257], [0.0, 4.361, 0.257], [-1.259, 2.18, 1.799], [-2.518, 4.361, 1.799], [1.259, 2.18, 1.799], [0.0, 4.361, 1.799], [0.0, 2.907, 2.313], [1.259, 0.727, 2.313], [2.518, 2.907, 2.313], [3.777, 0.727, 2.313], [-0.001, 2.906, 3.855], [1.259, 0.725, 3.856], [2.521, 2.91, 3.855], [3.779, 0.727, 3.855], [2.519, 1.456, 4.363], [1.259, 3.633, 4.364], [0.002, 1.454, 4.37], [-1.257, 3.633, 4.374], [1.259, 3.634, 5.91], [2.519, 1.457, 5.908], [0.003, 1.454, 5.916], [-1.257, 3.632, 5.92], [2.519, 0.006, 6.414], [1.261, 2.182, 6.426], [5.035, -0.001, 6.421], [-1.256, 2.177, 6.428], [1.258, 2.19, 7.989], [5.032, -0.008, 7.978], [2.516, 0.005, 7.98], [-1.254, 2.182, 7.994], [1.234, 0.74, 8.472], [3.787, 0.728, 8.476], [2.523, 2.902, 8.475], [0.002, 2.912, 8.482], [0.078, 4.325, 10.413], [2.52, 2.919, 10.431], [0.191, 1.249, 10.406], [-1.146, 2.094, 12.521], [1.304, 3.441, 12.558], [1.375, 0.807, 12.549], [2.558, 1.42, 14.683], [-2.435, 4.294, 14.661], [0.148, 2.813, 14.685], [0.103, 4.293, 16.835], [2.532, 2.802, 16.818], [0.177, 1.423, 16.816], [-1.163, 2.114, 18.956], [1.367, 3.472, 18.973], [1.35, 0.744, 18.975], [2.568, 1.411, 21.106], [-2.412, 4.276, 21.131], [0.155, 2.803, 21.109]]}}], "run_times": ["structure search with the learned potential PET-MAD (96 atoms): 766 s on 16 vCPUs (AMD EPYC).", "r²SCAN relaxation in our DFT code (96 atoms): 285 s on 16 vCPUs (Intel Xeon).", "r²SCAN single point in our DFT code (96 atoms): 121 s on 16 vCPUs (AMD EPYC)."]}